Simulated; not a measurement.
{"formula": "PtS2", "space_group": "R-3m", "property": "point defect", "of": {"defect": "interstitial Li"}, "method": {"name": "r²SCAN+rVV10 supercell at one k-point, searched from several starting structures in PBEsol, corrected for its size, and set against HSE06's band edges", "program": "VASP 6.6.1, with our DFT code for the band edges and the permittivity, and pydefect 0.10.1 for the correction"}, "notes": ["Charges from +1 to −3 were calculated, in a supercell of 48 atoms whose images lie 10.2 Å apart. There, at one mean-value k-point, away from Γ, VASP relaxed nine defect structures with PBEsol, and then, with r²SCAN+rVV10, the best at each charge that the defect held. A relaxation stops, often at its first step in the second functional, once it is predicted to gain under 4 meV more in the first or 8 meV in the second, and that gain is counted. One that runs out of steps may have up to 50 meV left. The size correction (after Kumagai and Oba) uses a static permittivity of 4.1 to 13.3 by axis.", "Only the nearest neighbours are listed, so longer bonds may be left out.", "The remaining notes are on the crystal's structure and ground state.", "The gap in r²SCAN+rVV10 is typically 20 to 30% too narrow, by our tests."], "caution": "Some of these results are doubtful; see the notes after them.", "structure": {"cell": {"a": 3.523, "c": 18.561}, "sites": [["Pt", "3a", 0, 0, 0], ["S", "6c", 0, 0, 0.4005]], "relaxed_in": "r²SCAN+rVV10", "starting_structure": "a calculated one from the Alexandria database"}, "values": {"host_band_gap_eV": 2.07, "stable_charges": [1, 0], "further_charges_may_be_stable": true, "transition_levels": [{"charges": "+1/0", "above_valence_band_eV": null, "below_conduction_band_eV": null}], "formation_energy_with_fermi_level_at_valence_band_top_eV": {"+1": -0.8, "0": null}, "formation_energy_with_fermi_level_in_mid_gap_eV": 0.24, "growth_for_these_energies": {"favours_the_defect": "most", "chemical_potentials_from_elements_at_0_K_eV": {"Li": -2.18}, "in_equilibrium_with": ["solid PtS from the Materials Project", "solid Li₂S from the Materials Project"]}, "unpaired_electrons": {"+1": 0, "0": 1}}, "ground_state": {"method": "r²SCAN+rVV10", "program": "our DFT code", "energy_above_hull_meV_per_atom": 38, "magnetic_order": "none"}, "notes_on_the_results": {"notes": ["Aligned by the mean electrostatic potential, HSE06's valence-band top lies 0.30 eV below r²SCAN+rVV10's, and its conduction-band bottom 0.28 eV above r²SCAN+rVV10's, whose gap is 1.49 eV with the supercell's settings. These values leave out spin–orbit coupling, which widens the ground state's gap by 0.03 eV. Unless it is said below, a deep level stays put while those edges move, so its depth changes by that edge's shift.", "It isn't known whether the defect can turn negative.", "At a charge of +1, it has 6 S at 2.65 to 2.85 Å and 1 Pt at 3.01 Å. At a charge of 0 the defect has the localised electron. 40% of its orbital is on one Pt, with 33% in all on two S nearby. The Pt's 6 bonds to S, of 2.39 Å, change by between −0.03 and +0.29 Å.", "From its element at 0 K, whatever else that would form, it costs 2.18 eV less.", "These further numbers aren't settled. The distortion that traps the electron costs 0.53 eV, so that its light would peak at 1.45 eV.", "At a charge of 0 the electron is loosely trapped. In our tests such ones came out up to 1.1 eV deeper than in HSE06, so that charge's energy and levels aren't settled.", "These numbers aren't settled, and are only for information. With the Fermi level at the valence-band top, the formation energy came out at 1.18 eV at a charge of 0. A localised carrier's energy is from an orbital of the distorted cell without it, and moves with its band edge from r²SCAN to HSE06. Counted from the valence-band top, the runs put the level (+1/0) at 1.97 eV.", "With the Fermi level less than 0.80 eV above the valence-band top its energy is below zero, so it would form until it had pushed the Fermi level back.", "The remaining notes are on the crystal's structure and ground state.", "The crystal lies 38 meV per atom above another structure of this formula, a measured one (COD 1541044) in space group P-3m1."], "on_the_method": {"known_error": "This sort of defect wasn't checked systematically, but donors' levels deeper than 0.1 eV were 0.4 eV from measured ones on average, and anion vacancies' 0.6 eV; formation energies were 0.5 eV off for Schottky and Frenkel pairs, nearly all in halides, and a like calculation of neutral oxygen vacancies was 0.8 eV off."}}, "run_times": {"this_property": ["Our DFT code, r²SCAN single point, 2 runs (3 atoms): 3 s (196 k-points) and 5 s (578 k-points) on 4 vCPUs (AMD EPYC).", "Our DFT code, r²SCAN single point with band energies, 3 runs (3 atoms, 196 k-points): from 3 s (bands at 100 k-points) to 5 s (bands at 70 k-points) on 4 vCPUs (AMD EPYC), summing to 11 s.", "Our DFT code, HSE06 single point with band energies (3 atoms, 196 k-points, bands at 6 k-points): 31 s on 16 vCPUs (AMD EPYC).", "Our DFT code, r²SCAN single point with band energies (3 atoms, 256 k-points, bands at 4 k-points): 5 s on 4 vCPUs (AMD EPYC).", "Our DFT code, r²SCAN DFPT Γ-point phonons, permittivity and Born charges with their ground state (3 atoms, 256 k-points, further k-points of its own for the field's response): 29 s on 4 vCPUs (AMD EPYC).", "pydefect, finite-size charge corrections, 15 runs: 2 to 3 s each on 4 vCPUs, summing to 35 s.", "Its runs, timed or not, include those on the perfect crystal, and any on an element, but not those behind its hull of competing phases."]}}